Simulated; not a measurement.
{"formula": "LiCaAlF6", "space_group": "P-31c", "property": "lattice thermal conductivity", "of": {"temperature_K": 600}, "method": {"name": "the phonons' Boltzmann equation with three-phonon, four-phonon and isotope scattering, and wave-like tunnelling between branches, on forces from r²SCAN", "program": "The DFT code, phono3py 4.13 and FourPhonon 1.3, with our own scripts for the force constants", "known_error": "In our tests near 300 K, some in PBEsol, crystals that were too anharmonic for this method or had imaginary modes came out at 0.3 to 4 times the measured value."}, "notes": ["Wavevectors q are in the reciprocal axes of the conventional cell.", "The remaining notes are on the crystal's structure and ground state.", "The gap of a halide in r²SCAN is typically 25 to 35% too narrow, by our tests."], "caution": "Some of these results are doubtful; see the notes after them.", "values": {"conductivity_W_per_m_K": null}, "structure": {"cell": {"a": 4.987, "c": 9.653}, "sites": [["Li", "2c", "1/3", "2/3", 0.25], ["Ca", "2b", 0, 0, 0], ["Al", "2d", "2/3", "1/3", 0.25], ["F", "12i", 0.0284, 0.3755, 0.6434]], "relaxed_in": "r²SCAN", "starting_structure": "a measured one from the Crystallography Open Database"}, "ground_state": {"method": "r²SCAN", "program": "dft", "energy_above_hull_meV_per_atom": 0, "magnetic_order": "none"}, "notes_on_the_results": {"notes": ["The conductivity isn't settled, since at 600 K the calculated widths of its phonons are on average 9.0% of their frequencies, and we trust this perturbation theory only up to 8%. The fitted force constants give no imaginary phonon.", "The solution itself came to 2.57 W/(m K), as a mean over directions. That and the figures below may be far off, and count as no values. In our tests, crystals that were too anharmonic mostly came out at 0.4 to 0.9 times their measured conductivities, but CuI at 4 times. The force constants were fitted to the forces in 78 randomly displaced supercells, with Born charges found by perturbation theory with r²SCAN.", "By direction, the solution came to 2.54 W/(m K) in the plane of a and b, and 2.62 along c.", "The heat capacity is 3.37 MJ/(m³ K). In displacements as large as classical thermal motion's, the cubic forces are 24% of the harmonic ones. The strongest bonds set that figure, which says little of a loosely held atom. Over all the modes, most of which carry little heat, the phonons' widths are on average 9.0% of their frequencies. Four-phonon collisions make 15% of the scattering of those that carry the heat.", "Half of the heat is carried by phonons below 71 cm⁻¹, and nine tenths below 196, in a spectrum that reaches 715 and whose widest gap runs from 507 to 561. Half is carried by free paths of over 7.4 nm, in modes that hold 0.73% of the heat capacity. Half is carried by phonons that are faster than 3.4 km/s, and half by those that live longer than 2.0 ps. These medians follow whichever modes still carry the heat, so more scattering can raise them.", "By frequency, in steps of 50 cm⁻¹ from zero, the shares of the heat are 31, 40, 11, 9, 2, 2 and 1%, with 5% above 350. By branch, counted from the lowest at each wavevector, the first 6 carry 23, 25, 19, 5, 4 and 2%, and the other 48 together 23%.", "These are the 8 modes with the largest shares of the heat on this mesh of 405 wavevectors, each with its number of equivalent wavevectors, its frequency, speed and lifetime, and their joint share: branch 1 at q = (1/9, 0, 1/5), ×12, 35 cm⁻¹, 3.6 km/s, 10 ps, 7.2%; branch 2 at q = (1/9, 0, 1/5), ×12, 40 cm⁻¹, 4.7 km/s, 5.7 ps, 6.8%; branch 3 at q = (1/9, 0, 0), ×6, 54 cm⁻¹, 6.2 km/s, 4.8 ps, 6.0%; branch 2 at q = (1/9, 0, 0), ×6, 40 cm⁻¹, 4.5 km/s, 7.8 ps, 5.1%; branch 3 at q = (0, 0, 1/5), ×2, 41 cm⁻¹, 5.8 km/s, 13 ps, 3.9%; branch 3 at q = (1/9, 0, 1/5), ×12, 72 cm⁻¹, 6.0 km/s, 2.0 ps, 3.8%; branch 2 at q = (1/9, 0, 2/5), ×12, 65 cm⁻¹, 4.4 km/s, 2.3 ps, 1.9%; branch 1 at q = (1/9, 0, 0), ×6, 24 cm⁻¹, 2.7 km/s, 7.5 ps, 1.8%. The modes nearest Γ also stand for the longer waves that the mesh misses, so their shares, and those of the lowest frequencies, depend on the mesh. The four-phonon rates are sampled at random, so the lifetime and share of a mode that is scattered mostly that way can be far off.", "It would be 12% higher without four-phonon scattering, the same with one isotope of each element, and the same by relaxation times. Tunnelling between modes gives 33% of it, or 0.85 W/(m K), which is left out of the shares of the heat above. Our own correction for the longest sound waves, which phono3py's mesh samples poorly, gives 10% of the conductivity. In grains of 100 nm, whose walls scatter every phonon, it is 2.32 W/(m K), or 90% as much. That includes 0.85 W/(m K) of tunnelling, which was calculated again with the walls' scattering added to the modes' widths. Of the heat in those grains, tunnelling aside, half is carried below 75 cm⁻¹ and nine tenths below 211, and the lowest three branches carry 62%. Tunnelling isn't calculated again for the mean values without four-phonon scattering and with one isotope of each element, but is held at 0.85 W/(m K).", "By the fitted force constants, the lowest optical mode at Γ is 102 cm⁻¹, moving the atoms mostly perpendicular to c, with 82% of its kinetic energy on F and 15% on Al; and the lowest mode of the waves that double the cell, at M, is 66 cm⁻¹, moving the atoms mostly perpendicular to c, with 53% of its kinetic energy on F and 36% on Ca. A mode can be low because its atoms are heavy, so these shares needn't show which atom is held most loosely.", "At 600 K its phonons are strongly damped. Heat then also shifts their frequencies, which is left out, and can change the value by a third or more.", "A separate calculation of its harmonic spectrum, by frozen waves, found no imaginary mode at its own wavevectors."]}, "run_times": {"this_property": ["Drawing of randomly displaced supercells: 2 s on 4 vCPUs (AMD EPYC).", "r²SCAN single point, 66 runs: from 7 s (72 atoms, 6 k-points) to 17 s (90 atoms, 2×2×2 k-mesh) on 16 vCPUs (AMD EPYC), summing to 11 min.", "r²SCAN single point, 16 runs (54 atoms): from 14 s (6 k-points) to 21 s (2×2×2 k-mesh) on 4 vCPUs (AMD EPYC), summing to 4.8 min.", "r²SCAN DFPT permittivity and Born charges with their ground state (18 atoms, 48 k-points, further k-points of its own for the field's response): 12 s on 16 vCPUs (AMD EPYC).", "phono3py and FourPhonon, phonon Boltzmann transport with three-phonon scattering and randomly sampled four-phonon processes, after a fit of force constants to given forces (18 atoms, 405 three-phonon q-points): 3.3 min on 16 vCPUs (Intel Xeon).", "Together these used 4.3 vCPU-hours."]}}